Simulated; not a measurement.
{"formula": "Sc4SeS2", "space_group": "R-3m", "property": "dilute substitutional solute", "of": {"solute": "Cu"}, "method": {"name": "r²SCAN supercell, relaxed in a fixed cell and corrected for its strain", "program": "dft", "known_error": "In pure non-magnetic metals, plain r²SCAN missed 22 measured heats of solution by 0.13 eV on average and up to 0.5, 32 changes of volume by 0.6 Å³ and up to 3.8, with transition metals' the worst, and 18 bindings with a vacancy by 0.07 eV and up to 0.2, and all three heats at saturation were 0.3 to 0.7 eV too high; no compound was checked."}, "notes": ["One atom of Cu took the place of one of Se or S or Sc in a supercell of 49 atoms that repeats every 9.7 Å, and the atoms were relaxed in the fixed cell. Each of four unlike sites was calculated.", "An element's sites are numbered in the order in which the structure lists them."], "values": {"replaces": "Se", "heat_of_solution_from_its_element_eV": -0.08, "chemical_potential_of_the_replaced_atom_for_that_heat_from_its_element_eV": -3.82, "heat_of_solution_at_saturation_eV": 0.54, "change_of_volume_Å3_per_solute_atom": -2.8}, "structure": {"cell": {"a": 3.664, "c": 35.756}, "sites": [["Sc", "6c", 0, 0, 0.1302], ["Sc", "6c", 0, 0, 0.2841], ["Se", "3a", 0, 0, 0], ["S", "6c", 0, 0, 0.4223]], "relaxed_in": "r²SCAN", "starting_structure": "a calculated one from the Alexandria database"}, "ground_state": {"method": "r²SCAN", "program": "dft", "energy_above_hull_meV_per_atom": 33, "magnetic_order": "none"}, "notes_on_the_results": {"notes": ["Its heat of solution on Se is −0.08 eV, counted from fcc Cu (space group Fm-3m), so dissolving it gives off heat. By these energies the host lies above a mixture of other phases, and so can't grow in equilibrium. The conditions that those would set stand in for its growth, with a chemical potential, counted from the element at 0 K, of −3.82 eV for Se. The heat would be 0.15 eV on S, 1.99 eV on Sc1 and 2.69 eV on Sc2. At saturation the heat on Se is 0.54 eV, with chemical potentials, counted from the elements at 0 K, of −0.62 eV for Cu and −3.82 eV for Se, in equilibrium with elemental Sc, solid ScS (structure by analogy), solid Sc₂SeS (structure by analogy) and solid Sc₂Cu (structure by analogy). That heat depends on how stable solid ScS, solid Sc₂SeS and solid Sc₂Cu really are, for which only a predicted structure was used. The higher the heat at saturation, the less dissolves. The host lies 33 meV per atom above its competing phases of other formulas, and is taken as level with them for the chemical potentials, which is a convention: setting them by the host and some of those phases could move a heat by many times that much.", "With the Cu on Se, relaxing moves the nearest atoms: 6 Sc by 0.12 Å inwards. The Cu stays on the site, and as nearest neighbours has 6 Sc at 2.64 Å. By the cell's stress and the host's bulk modulus, each atom of Cu would shrink the crystal by 2.8 Å³, or 14% of a mean atom's volume. The Cu has next to no moment.", "On S the Cu would change the volume by +3.2 Å³, and has 6 Sc at 2.58 to 2.66 Å. On Sc1 it would change the volume by −0.1 Å³, ends 0.85 Å off the site, and has 3 Sc at 2.73 to 2.76 Å and 3 S at 3.15 to 3.20 Å. On Sc2 it would change the volume by +1.6 Å³, ends 0.94 Å off the site, and has 3 S at 2.21 Å.", "No site between the atoms was calculated. Each cell was relaxed again after the Cu had been pushed 0.3 Å off its place, so that no symmetry could hold it. That gained no more than 0.02 eV. A lower form may still have been missed. Zero-point motion and the entropy of vibrations are left out."]}, "run_times": {"this_property": ["Choice of a supercell: 3 s on 16 vCPUs (Intel Xeon).", "r²SCAN single point (7 atoms, 1,176 k-points): 35 s on 16 vCPUs (AMD EPYC).", "r²SCAN single point, 10 runs: from 33 s (7 atoms, 1,176 k-points) to 11 min (49 atoms, 168 k-points, spin-polarised) on 16 vCPUs (AMD EPYC), summing to 29 min.", "r²SCAN relaxation in a fixed cell, 13 runs (49 atoms, 18 k-points): from 29 s (4 steps) to 5.4 min (spin-polarised, 7 steps) on 16 vCPUs (AMD EPYC), summing to 17 min.", "Together these used 12 vCPU-hours.", "Its runs, timed or not, include those on the perfect crystal, but not any shared ones behind its elements' energies and its competing phases."]}}